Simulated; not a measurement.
{"formula": "CrV3S6", "space_group": "P6_322", "property": "band gap", "method": {"name": "HSE06, without phonons or spin–orbit coupling", "program": "dft", "known_error": "In our tests HSE06 left no gap in two magnets that are measured to have one of about 1 eV or more."}, "notes": ["The calculation keeps the crystal's symmetry, so it could miss a gap that needs orbitals or charges to order, or atoms to pair.", "The remaining notes are on the crystal's structure and ground state.", "r²SCAN can give a metal moments that are too large, or that the real one lacks, and can choose the wrong order."], "caution": "The crystal's structure or ground state is in some doubt; see the notes after the results.", "values": {"band_gap_eV": 0.0}, "structure": {"cell": {"a": 5.613, "c": 11.938}, "sites": [["Cr", "2c", "1/3", "2/3", 0.25], ["V", "2a", 0, 0, 0], ["V", "4f", "1/3", "2/3", 0.5024], ["S", "12i", 0.004, 0.3372, 0.1228]], "relaxed_in": "r²SCAN", "starting_structure": "a guess, made by putting other elements into another crystal's structure, and relaxing or resizing it with learned potentials"}, "ground_state": {"method": "r²SCAN", "program": "dft", "energy_above_hull_meV_per_atom": 58, "band_gap_eV": 0.0, "magnetic_order": "ferrimagnetic"}, "notes_on_the_results": {"notes": ["The valence and conduction bands overlap, by at least 0.14 eV.", "It isn't counted as a half-metal in HSE06: the majority spin has a gap of 0.47 eV, but the Fermi level lies at or beyond its lower edge.", "The remaining notes are on the crystal's structure and ground state.", "The ground state's bands, in r²SCAN, touch or overlap only slightly, and that functional can close a real gap."]}, "run_times": {"this_property": ["HSE06 single point with band energies (20 atoms, 75 k-points, bands at 8 k-points, spin-polarised): 3.9 min on 16 vCPUs (AMD EPYC).", "HSE06 single point with band energies (20 atoms, 75 k-points, bands at 8 k-points, spin-polarised): 2.2 min on 32 vCPUs (AMD EPYC).", "PBEsol+U single point, 4 runs (20 atoms, 18 k-points, spin-polarised): 21 s to 5.5 min each on 4 vCPUs (AMD EPYC), summing to 15 min.", "PBEsol+U search for the lowest filling of the orbitals (20 atoms, 18 k-points, spin-polarised, light settings): 4.4 min on 4 vCPUs (AMD EPYC).", "PBEsol+U single point, 2 runs (20 atoms, 18 k-points, spin-polarised): 15 s to 1.9 min each on 4 vCPUs (AMD EPYC).", "Together these used 3.7 vCPU-hours."]}}